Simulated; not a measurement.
{"formula": "Y2AgAuSe4", "space_group": "P-6m2", "property": "band gap", "method": {"name": "HSE06, without phonons or spin–orbit coupling, but for the values that name the coupling", "program": "dft", "known_error": "In our tests on 80 compounds of Cu or Ag, HSE06 missed the measured gap by 0.35 eV on average, and was usually too narrow."}, "notes": ["The change that spin–orbit coupling makes to the gap is from HSE06 made self-consistent with it."], "values": {"band_gap_eV": 2.34, "gap_type": "indirect", "valence_top_at": "Γ", "conduction_bottom_at": "M", "least_direct_gap_eV": 2.37, "least_direct_gap_at": "Γ", "band_gap_with_spin_orbit_eV": 2.13, "least_direct_gap_with_spin_orbit_eV": 2.17}, "structure": {"cell": {"a": 4.192, "c": 15.698}, "sites": [["Ag", "1a", 0, 0, 0], ["Y", "2h", "1/3", "2/3", 0.2522], ["Au", "1f", "2/3", "1/3", 0.5], ["Se", "2g", 0, 0, 0.1561], ["Se", "2i", "2/3", "1/3", 0.3474]], "relaxed_in": "r²SCAN+rVV10", "starting_structure": "a calculated one from the Open Quantum Materials Database"}, "ground_state": {"method": "r²SCAN+rVV10", "program": "dft", "energy_above_hull_meV_per_atom": 136, "band_gap_eV": 1.73, "band_gap_with_spin_orbit_eV": 1.54, "magnetic_order": "none"}, "run_times": {"this_property": ["HSE06 single point, 2 runs (8 atoms): 15 s (32 k-points) and 20 s (72 k-points) on 16 vCPUs (AMD EPYC).", "HSE06+SOC single point (8 atoms, 32 k-points): 91 s on 16 vCPUs (AMD EPYC).", "Together these used 34 vCPU-minutes."]}}